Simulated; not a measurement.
{"formula": "LiPtBi2", "space_group": "P-3m1", "property": "Bader charges", "method": {"name": "r²SCAN, with Bader's analysis of the density", "program": "our DFT code", "known_error": "In our tests on over 100 crystals, our DFT code's and VASP's mean charges of an element differed by 0.01 e in the median, and by about 0.3 e at most, in perchlorates, where our DFT code's match a calculation with all the electrons."}, "notes": ["A Bader charge is not an oxidation state: in a salt it's usually smaller, and in an alloy it also counts how the atoms share the space.", "Our own script averages the atoms' charges, and gives any maximum of the density on a bond between two like atoms of a non-metal or metalloid to those atoms.", "Electrons between the atoms, as in an electride, count as an atom's unless the density has a maximum there.", "The values leave out spin–orbit coupling."], "values": {"mean_charges_e": {"Li": 0.87, "Pt": -1.06, "Bi": 0.1}, "mean_basin_volumes_Å3": {"Li": 3.7, "Pt": 25.6, "Bi": 31.9}}, "structure": {"cell": {"a": 4.387, "c": 5.59}, "sites": [["Li", "1a", 0, 0, 0], ["Pt", "1b", 0, 0, 0.5], ["Bi", "2d", "1/3", "2/3", 0.2799]], "relaxed_in": "r²SCAN", "starting_structure": "a calculated one, made by putting other elements into a structure from the Materials Project or the Crystallography Open Database and relaxing it with the learned potential PET-OMat"}, "ground_state": {"method": "r²SCAN", "program": "our DFT code", "energy_above_hull_meV_per_atom": 0, "magnetic_order": "none"}, "run_times": {"this_property": ["Our DFT code, r²SCAN single point with Bader charges (4 atoms, 2,304 k-points): 22 s on 4 vCPUs (Intel Xeon)."]}}